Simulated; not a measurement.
{"material": "amorphous Y₅₃Lu₂₇Hf₂₀ oxide", "nominal_atomic_percent": {"Hf": 7.69, "Lu": 10.38, "O": 61.54, "Y": 20.38}, "how_its_cells_were_made": "The learned potential PET-MAD-S 1.6 cooled 6 melts of about 100 atoms (starting temperature 4200 to 4500 K) at 93 to 290 K/ps, with its pressure corrected to DFT's, to 45% of their starting temperature, and then to 300 K in a few ps. VASP, in r²SCAN+rVV10 without spin, then relaxed each glass's atoms and volume at 0 K. Springs kept the hot anions from pairing. So fast a quench leaves more disorder than a real glass has, and the composition may really crystallise or unmix.", "cell": "Number 3 of 6. One cell's values scatter about the glass's.", "atoms_in_the_cell": {"Hf": 8, "Lu": 10, "O": 61, "Y": 20}, "structure": {"method": "A learned potential's quench, last relaxed in r²SCAN+rVV10 by our DFT code.", "cubic_cell_side_angstrom": 11.232, "positions_angstrom": {"Hf": [[0.15, 5.99, 4.23], [1.41, 0.61, 3.92], [8.63, 9.99, 9.38], [1.38, 5.91, 1.31], [9.04, 4.56, 1.4], [4.32, 1.31, 2.54], [7.45, 1.89, 0.66], [2.85, 11.18, 11.0]], "Lu": [[9.77, 2.31, 3.81], [6.9, 4.65, 10.0], [7.57, 8.6, 6.47], [6.67, 3.73, 3.66], [7.45, 0.2, 4.21], [10.89, 8.04, 6.65], [10.07, 9.29, 3.75], [4.16, 1.99, 5.82], [5.76, 5.12, 6.89], [1.07, 8.49, 10.07]], "O": [[0.27, 1.7, 2.55], [8.38, 1.59, 5.64], [0.5, 10.26, 2.73], [0.82, 3.29, 10.03], [4.99, 4.56, 8.8], [1.8, 5.22, 3.26], [2.88, 0.05, 9.08], [9.42, 0.17, 3.26], [8.34, 0.09, 11.17], [0.24, 9.95, 5.56], [10.34, 9.47, 10.56], [9.47, 2.41, 0.67], [2.8, 2.91, 7.19], [5.83, 3.43, 5.63], [4.78, 10.13, 10.71], [7.66, 1.97, 2.88], [10.8, 4.33, 5.24], [7.07, 3.94, 0.99], [2.28, 9.35, 0.34], [8.83, 0.65, 8.46], [1.14, 8.69, 7.99], [5.41, 1.01, 7.3], [9.85, 7.27, 4.85], [11.1, 4.55, 1.49], [5.58, 5.72, 3.29], [8.58, 9.07, 2.11], [10.19, 3.48, 8.01], [0.3, 6.76, 10.97], [0.07, 1.52, 5.2], [8.69, 9.95, 5.27], [4.11, 6.14, 6.2], [3.13, 10.82, 2.86], [0.82, 0.7, 11.12], [7.55, 4.3, 7.89], [5.96, 0.65, 1.4], [4.95, 3.18, 2.55], [6.98, 2.45, 9.99], [9.48, 9.29, 7.7], [0.33, 0.96, 7.83], [5.3, 0.7, 4.27], [6.35, 9.12, 4.75], [3.29, 1.63, 0.73], [8.8, 4.25, 3.45], [2.8, 2.08, 3.75], [3.24, 8.26, 4.19], [2.75, 0.25, 5.54], [1.25, 6.78, 5.62], [3.02, 7.54, 9.6], [5.64, 8.42, 1.84], [0.35, 7.37, 2.55], [3.19, 6.89, 1.61], [8.47, 6.38, 1.96], [2.64, 4.52, 0.42], [1.61, 5.35, 8.26], [5.6, 6.07, 11.03], [10.05, 6.43, 7.79], [7.71, 8.62, 10.57], [7.28, 6.49, 6.1], [8.99, 5.4, 10.7], [3.8, 9.34, 7.03], [6.91, 9.64, 8.2]], "Y": [[2.14, 8.86, 2.47], [2.75, 7.18, 7.48], [4.4, 7.89, 11.18], [6.75, 9.92, 0.84], [10.33, 0.06, 1.24], [9.9, 0.13, 6.48], [0.69, 3.03, 6.71], [6.98, 7.48, 3.21], [4.94, 10.48, 8.48], [1.28, 2.73, 0.91], [4.32, 9.92, 4.9], [2.93, 3.97, 9.15], [10.89, 5.17, 9.36], [10.54, 1.79, 9.53], [1.8, 10.65, 7.25], [9.32, 7.63, 0.42], [9.05, 5.12, 6.49], [3.55, 6.21, 4.18], [7.26, 2.1, 7.7], [4.69, 4.94, 1.33]]}}, "density": {"method": "The volume that VASP's r²SCAN+rVV10 gave after the learned potential's quench.", "known_error": "It was 4% from the measured density (root mean square) in 45 oxide glasses and dense films.", "g_per_cm3": 6.95}, "thermal_conductivity": {"method": "Calculated by the harmonic theory of Allen and Feldman, in r²SCAN+rVV10 without spin, by our plane-wave PAW DFT code. That relaxed the cell's atoms again at its volume, to 0.003 eV/Å, and found its force constants by perturbation theory, at 500 eV and Γ. They were interpolated to 4×4×4 wavevectors, with the long-ranged forces of the Born charges. A mode's diffusivity sums its couplings to the others by the heat flux, and we gave that sum's delta function a Gaussian's standard deviation of 1 meV, which is four spacings of the lower half of the modes. The modes have Bose–Einstein statistics, and the structure is frozen at every temperature. Anharmonicity, the long free paths of sound waves, any electrons' heat and a film's interfaces are left out.", "known_error": "It usually reads low, and it failed its check on films. For about 55 bulk oxide glasses at room temperature, it gave a median 0.8 of the measured value, and 0.65 to 1.1 for eight in ten. About a quarter of those were measured as diffusivities, which we multiplied by our own heat capacities. For 19 oxide and nitride films the median was 0.8 too, but that range was 0.5 to 1.6, and it predicted the changes between one laboratory's films no better than assuming none. In–Zn and In–Ga–Zn oxides read 0.45 to 0.75, and no oxide of Hf or Zr could be checked. Other temperatures are nearly unchecked, and the cold values can be much lower still, as Si₃N₄'s was at 100 K.", "at_300_k_w_per_m_k": 0.794, "along_x_y_and_z_at_300_k_w_per_m_k": [0.78, 0.807, 0.794], "by_temperature_w_per_m_k": {"100 K": 0.434, "150 K": 0.579, "200 K": 0.679, "250 K": 0.747, "300 K": 0.794, "400 K": 0.849, "500 K": 0.879, "600 K": 0.896}}, "dielectric_response": {"method": "Perturbation theory in r²SCAN+rVV10 by our DFT code, on a shifted 2×2×2 mesh, with the ions' part from the harmonic modes at Γ. One soft mode can dominate that part in a cell.", "known_error": "These weren't themselves checked against measurements. In 356 oxide cells both constants were a median 2% above those of a method in VASP, whose static constant erred by about 25% against measured oxides. That one was 1.6 to 1.8 times too high for five of nine films with much La or Zr, and only 0.4 to 0.6 of the four highest measured constants, those of Nb₂O₅, SrTa₂O₆, LaLuO₃ and a bismuth borate.", "electronic_dielectric_constant": 3.93, "static_dielectric_constant": 18.2, "mean_born_charges_e": {"Hf": 4.76, "Lu": 3.58, "O": -2.43, "Y": 3.71}}, "notes_on_the_results": {"remarks": ["1 of the 6 melts showed Bragg peaks at first, and ended amorphous only when cooled again, faster."]}, "run_times": ["r²SCAN+rVV10 relaxation, perturbation theory with a field and Allen–Feldman sums in our DFT code (99 atoms): 817 s on 16 vCPUs (AMD EPYC)."]}